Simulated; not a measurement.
{"formula": "SrAlPuO6", "space_group": "P-31c", "property": "Bader charges", "method": {"name": "r²SCAN+U (U = 1 eV on Pu), with Bader's analysis of the density", "program": "our DFT code", "known_error": "In our tests on over 100 crystals, our DFT code's and VASP's mean charges of an element differed by 0.01 e in the median, and by about 0.3 e at most, in perchlorates, where our DFT code's match a calculation with all the electrons."}, "notes": ["A Bader charge is not an oxidation state: in a salt it's usually smaller, and in an alloy it also counts how the atoms share the space.", "Our own script averages the atoms' charges, and gives any maximum of the density on a bond between two like atoms of a non-metal or metalloid to those atoms.", "The values leave out spin–orbit coupling.", "The remaining notes are on the crystal's structure and ground state.", "With spin–orbit coupling a gap in r²SCAN+U is usually too narrow, so it needn't be nearer the real one than the gap without.", "r²SCAN+U can choose the wrong magnetic order, or give one to a crystal that really has none."], "caution": "The crystal's structure or ground state is in some doubt; see the notes after the results.", "structure": {"cell": {"a": 5.187, "c": 10.821}, "sites": [["Sr", "2b", 0, 0, 0], ["Al", "2c", "1/3", "2/3", 0.25], ["Pu", "2d", "2/3", "1/3", 0.25], ["O", "12i", 0.0121, 0.3764, 0.1509]], "relaxed_in": "r²SCAN+U (U = 1 eV on Pu)", "starting_structure": "a calculated one from the Alexandria database"}, "values": {"mean_charges_e": {"Sr": 1.71, "Al": 2.59, "Pu": 2.75, "O": -1.18}, "mean_basin_volumes_Å3": {"Sr": 17.6, "Al": 3.2, "Pu": 13.1, "O": 15.4}}, "ground_state": {"method": "r²SCAN+U", "program": "our DFT code", "energy_above_hull_meV_per_atom": 128, "magnetic_order": "ferromagnetic", "kind_of_order_is_decided_in_this_method": false}, "notes_on_the_results": {"notes": ["The remaining notes are on the crystal's structure and ground state.", "The ground state's moments on plutonium are the spins alone, without the orbital moments that spin–orbit coupling brings. The real moments on plutonium, and their order, may be quite different, or they may vanish.", "The magnetic order is undecided, since the lowest states are too close to rank with confidence.", "The gap depends on the order: in r²SCAN+U and on the same k-points, another state, with opposed spins and no net moment, has a gap that is 0.06 eV wider."]}, "run_times": {"this_property": ["Our DFT code, r²SCAN+U single point with Bader charges (18 atoms, 196 k-points, spin-polarised): 32 s on 16 vCPUs (Intel Xeon)."]}}